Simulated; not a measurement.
{"fragment": "CCHCHCHCHC", "formula": "C6H4", "face": "Mo₅Si₃(110)", "about": "Part of a network of reactions for the thermal atomic layer deposition of Mo5Si3 on itself. The slab was cut from the crystal at rev-vdW-DF2's lattice (a = 9.661, c = 4.905 Å), and is 6.8 Å thick, with its lowest 39% of atoms held and Si outermost. In rev-vdW-DF2 it had the lowest surface energy of 18 endings of 3 low-index faces that aren't polar, each in its smallest cell, at chemical potentials midway between those of the film's equilibria with its two neighbouring solids. In rev-vdW-DF2's tests of this slab with Cl, CO and an adatom, a finer k-mesh than the energies' moved an energy of adsorption by up to 0.01 eV (0.7%), a wider cell (where the site was the same) by 0.010 eV (0.5%), and more held layers by 0.11 eV (5.8%), where the percentages are of those energies' mean size.", "method": "Plane-wave PAW DFT. rev-vdW-DF2 made the structures and vibrations, from starts that learned potentials proposed, and r²SCAN+rVV10, optB88-vdW and RPBE are single points on those structures. optB88-vdW is close kin to rev-vdW-DF2, so their agreement shows little, and RPBE has no dispersion, so it binds large fragments too weakly. A star marks what is adsorbed. Each fragment is alone in its cell on a clean face, where a film that grows is crowded and rough. Energies are electronic, with no zero-point energy unless they say so. The slab is Mo30Si24, with its lowest 21 atoms held, in a cell of 1.01 nm² by 22.5 Å, with a dipole correction. Its k-mesh is 2×2 shifted for structures and 3×3 for energies, which are extrapolated from a Gaussian smearing of 0.2 eV. Each energy had a search for lower electronic states. rev-vdW-DF2's also tested for a magnet, and the other methods have spin only where it found one. Free molecules and solids were relaxed in rev-vdW-DF2 too, in cells and meshes of their own, and each method has one cutoff for them and the slab. Atoms count as bonded within 1.22 times the sum of their covalent radii plus 0.1 Å, and hollows of different stacking aren't told apart. Wavenumbers are with the slab held still, so by the reduced mass the stretch of a bond to one of its atoms is too low, by up to about half where that atom is much the lighter.", "search": "The learned potential PET-MAD relaxed 112 starts, which were made by docking it at random sites. It then tried 96 changes to the lowest. Another learned potential relaxed 144 more starts. DFT relaxed 3 of the proposed structures.", "known_errors": ["Against 9 binding energies of H, O and small molecules on Ru, Rh and Ir, derived from measurements, the mean absolute error was 0.33 eV (29% of the mean size) in rev-vdW-DF2, 0.49 (43%) in r²SCAN+rVV10, 0.33 (29%) in optB88-vdW and 0.29 (25%) in RPBE. In rev-vdW-DF2, all of them were too strong. RPBE's error is mostly that of NH₃ and two alkanes, which it binds too weakly or not at all. In rev-vdW-DF2, 7 differences between them of over 0.2 eV (0.61 on average) were 25% off, and 100% had the right sign. So rev-vdW-DF2 missed our pass mark (0.2 eV and 25%, with differences under 50% off and 85% right in sign). Trends between faces are barely tested. No measured case had a halogen, a precursor or a large ligand, or was on Mo or a compound.", "A random 75 early fragments were searched again, about three times as hard and from another seed. In rev-vdW-DF2 that found a state over 0.1 eV lower (3% of a mean formation energy) in 6 of them, by at most 0.8 eV. The larger ones among them had had about 50 to 65 starts on PET-MAD, where later ones have 112."], "first_starts_that_became_something_else_on_PET-MAD": {"cyclo[CCCHCHCHCH]*": 6, "CHCCHCHCHC*": 3, "cyclo[CCH(C)CHCHCH]*": 1, "CHCHCHCHCC*": 1, "others": 2}, "formation_energy_eV": {"reaction": "6 CH4(g) → CCHCHCHCHC* + 10 H2(g)", "rev-vdW-DF2": 6.69, "r²SCAN+rVV10": 7.47, "optB88-vdW": 6.63, "RPBE": 8.59, "range": "1.96 eV, 27% of their mean size (0.84 eV without RPBE)", "signs": "agree"}, "in_rev-vdW-DF2": {"bonded": "C to 1 Mo and 2 Si (×2); C to 1 Mo (×2)", "bonds_to_the_slab_Å": {"C1–Si(s)": [1.84, 1.85], "C1–Mo(s)": [2.36], "C2–Mo(s)": [2.51], "C8–Mo(s)": [2.51], "C10–Si(s)": [1.84, 1.85], "C10–Mo(s)": [2.36]}, "own_bonds_Å": {"C1–C2": 1.4, "C2–C4": 1.44, "C4–C6": 1.37, "C6–C8": 1.44, "C8–C10": 1.4}, "bader_charge_e": -3.28, "bader_charges_e": {"C1": -1.59, "C2": -0.1, "C4": -0.02, "C6": -0.02, "C8": -0.1, "C10": -1.59}, "work_function_eV": {"clean": 4.92, "with_it": 4.67}, "d_band_centre_of_the_bonded_atoms_when_clean_eV": -0.32, "largest_move_of_a_slab_atom_Å": 0.16, "wavenumbers_cm-1": "126 176 214 271 289 326 405 461 493 562 600 689 719 769 795 796 906 1012 1128 1184 1236 1269 1333 1394 1468 1508 3006 3010 3050 3066", "poses_and_their_eV_above_it_on_the_structures_mesh": [["C to 1 Mo and 2 Si (×2); C to 1 Mo (×2)", 0.0], ["C to 2 Mo and 1 Si (×2); C to 1 Mo (×2)", 0.35], ["C to 1 Mo and 2 Si (×2); C to 1 Mo (×2)", 0.5]], "structure_Å": "C1 0.00 0.00 1.02; C2 -0.83 -0.98 1.57; H3 -0.38 -1.96 1.77; C4 -2.16 -0.75 2.08; H5 -2.46 0.27 2.32; C6 -3.09 -1.76 2.08; H7 -4.14 -1.54 2.32; C8 -2.76 -3.06 1.57; H9 -1.75 -3.44 1.77; C10 -3.68 -3.97 1.02; Mo(s) -0.90 -0.97 -0.94; Si(s) -0.39 1.50 0.01; Si(s) 1.52 -0.24 0.00; Mo(s) -2.79 -2.99 -0.94; Si(s) -3.33 -5.46 0.00; Si(s) -5.21 -3.69 0.01"}, "run_times": ["a search for a fragment's poses with the learned potential PET-MAD (64 atoms): 777 s on 16 vCPUs (AMD EPYC).", "relaxations with a learned potential, and not DFT (64 atoms): 29 s on one shared H100.", "rev-vdW-DF2 relaxation of a slab, 4 runs (54 to 64 atoms): 20 to 166 s each on 16 vCPUs (AMD EPYC).", "rev-vdW-DF2 single point on a slab, with a search for lower electronic states, 3 runs (54 to 64 atoms): 14 to 189 s each on 16 vCPUs (AMD EPYC, Intel Xeon).", "r²SCAN+rVV10 single point on a slab, with a search for lower electronic states, 2 runs (54 to 64 atoms): 93 to 105 s each on 16 vCPUs (Intel Xeon).", "optB88-vdW single point on a slab, with a search for lower electronic states, 2 runs (54 to 64 atoms): 19 to 66 s each on 16 vCPUs (AMD EPYC, Intel Xeon).", "RPBE single point on a slab, with a search for lower electronic states, 2 runs (54 to 64 atoms): 16 to 47 s each on 16 vCPUs (AMD EPYC, Intel Xeon).", "rev-vdW-DF2 force constants of an adsorbate by finite differences in the DFT code, 2 runs (64 atoms): 281 to 407 s each on 16 vCPUs (AMD EPYC, Intel Xeon)."]}